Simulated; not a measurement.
{"what": "The passage of one Sb atom through monolayer 1T-PtSe₂ with one Se vacancy in the upper face.", "series": ["Metals through monolayer 1T-PtSe₂ with one Se vacancy in the upper face (the metal changes)", "Sb through openings in monolayer 1T-PtSe₂ (the opening changes)", "Sb through sheets with one chalcogen vacancy in the upper face (the sheet changes)"], "method": "Plane-wave PAW DFT in our DFT code, with a smooth cutoff about 570 eV, Gaussian smearing of 0.01 eV, a dipole correction and a search for lower electronic states at each minimum and top. Structures, and every value that names no other method, are from r²SCAN+rVV10 on Γ alone, at its own lattice constant. The values of HSE06+rVV10, rev-vdW-DF2, RPBE are single points at those structures, and not their own minima or saddles. HSE06's rVV10 has our DFT code's own fitted damping. RPBE has no dispersion. Each value under energies includes the change that r²SCAN+rVV10 gave on a Γ-centred 3×3 k-mesh. The periodic cell is neutral, with one guest, and the sheet free-standing, with no substrate, metal film or field. Energies are static, with no zero-point or thermal terms, and with collinear spin and no spin–orbit coupling.", "search": "The learned potential PET-MAD-S 1.6 proposed the structures: it dropped the atom on up to ten spots of each face (or of one, where they're alike) and put it at 16 random places in the sheet, all within 2.7 Å of the defect's middle, and relaxed 13 ways through, of which 2 had their minima relaxed in DFT. The minima and tops given here were then relaxed in r²SCAN+rVV10, with every atom free and the cell fixed, the tops by a climbing elastic band. The atom was also dropped into the widest channel in r²SCAN+rVV10 itself. The path is the lowest over all those hops, which may be joined through copies by symmetry. Hops that looked far lower than the highest weren't climbed. No path was tried on which the atom stays behind in place of one of the sheet's, so a lower route may exist.", "lab_check": "The barriers are unchecked, as we found no measured one for a metal's passage through a known opening. Against related measurements, mostly on supported sheets or bulk crystals, r²SCAN+rVV10 missed two of our marks. Taking a top under the free atom's energy plus 0.3 eV as passable, it gave 4 of 5 reported outcomes (3 of them inferred with DFT's help), but not the only one that was blocked, Au at bilayer silica. For K on graphene it gave a binding 46% (0.46 eV) stronger, and a height just over 7% lower, than those on graphite, against marks of 25% and 7%. It met our marks on 6 bond lengths in graphene's holes (1.2% off on average; 4 are EXAFS fits of N-doped carbon powders) and on adatoms' sites and magnetism (5 of 6 right, but not Co's site).", "known_errors": "The search can miss a lower path or minimum. A second one, with other random starts and twice the effort, moved 5 of 58 random cases' barriers by over 0.1 eV: one down by 0.4 eV (53%), and four up by 8 to 14%. Another learned potential led DFT to a barrier over 0.1 eV lower in 2 of 27 (by 4 to 5%), and to such a deeper minimum in 1 of 28 (by 7% of its binding). Cells about twice as large moved 10 barriers by 0.05 eV on average (1.5% of their mean, but 45% of the smallest), and their binding energies by up to 7%, though the cases that depend most on the k-mesh weren't among them. In 4 cases VASP, on the same structures, differed by up to 0.02 eV in the barrier (at most 8%) and up to 0.13 eV in the binding energy (29% of that one).", "definitions": "A minimum counts if the guest has pulled none of the sheet's atoms from its place and lies within 3.5 Å of the defect's axis, or else only where no other was found. A landing is the lowest such one that an atom dropped from that side relaxed into, which can lie within the sheet, or at which the proposed paths stopped at over 1.8 Å from the middle on that side, if the way from there has the same top. A barrier is the path's top over that landing, so it leaves out the energy to get away again afterwards. The binding energy is the free atom's and the empty sheet's, less that of the deepest minimum that counts, which needn't lie on the path. A height is over the sheet's middle plane, as that lies about the atom. The solid metal is rhombohedral Sb.", "doubts": ["Some of these results are doubtful; see the notes after them."], "empty_sheet": {"cell": "Pt16Se31", "unstrained_lattice_constant_A": 3.684, "faces_are_alike": false, "widest_straight_channel_radius_to_the_nuclei_A": 2.09, "cell_moment_muB": {"r²SCAN+rVV10": 0.0, "HSE06+rVV10": 0.0, "rev-vdW-DF2": 0.0, "RPBE": 0.0}, "highest_filled_and_lowest_empty_level_from_the_upper_vacuum_eV": {"r²SCAN+rVV10": [-5.75, -4.65], "HSE06+rVV10": [-5.93, -4.52]}, "about": "This is the lowest form that was found from starts near the plain cut. One whose atoms have hopped to other sites could be lower.", "largest_move_as_the_opening_relaxed_A": 0.09}, "free_atom_moment_muB": {"r²SCAN+rVV10": 3.0, "HSE06+rVV10": 3.0, "rev-vdW-DF2": 3.0, "RPBE": 3.0}, "energies": {"barrier_from_above_eV": {"r²SCAN+rVV10": 3.4, "HSE06+rVV10": 3.5, "rev-vdW-DF2": 3.02, "RPBE": 2.8}, "barrier_from_below_eV": {"r²SCAN+rVV10": 1.23, "HSE06+rVV10": 1.3, "rev-vdW-DF2": 1.09, "RPBE": 1.09}, "binding_energy_eV": {"r²SCAN+rVV10": 3.89, "HSE06+rVV10": 4.13, "rev-vdW-DF2": 3.78, "RPBE": 2.76}, "top_over_the_free_atom_eV": {"r²SCAN+rVV10": -0.49, "HSE06+rVV10": -0.64, "rev-vdW-DF2": -0.76, "RPBE": 0.04}, "deepest_minimum_over_the_solid_metal_eV": {"r²SCAN+rVV10": -1.1}, "top_over_the_solid_metal_eV": {"r²SCAN+rVV10": 2.3}, "deepest_minimum_over_an_adatom_on_the_perfect_sheet_eV": {"r²SCAN+rVV10": -2.84, "HSE06+rVV10": -2.92, "rev-vdW-DF2": -2.53, "RPBE": -2.34}, "top_over_an_adatom_on_the_perfect_sheet_eV": {"r²SCAN+rVV10": 0.56, "HSE06+rVV10": 0.58, "rev-vdW-DF2": 0.49, "RPBE": 0.46}}, "rates": {"about": "log₁₀ of the passages a second of an atom at the upper landing, by Arrhenius's law with an assumed, and not calculated, attempt frequency of 10¹³ per second. It leaves out getting away on the far side, and the atom's leaving by easier ways.", "at_100_C": {"r²SCAN+rVV10": -32.9, "HSE06+rVV10": -34.3, "rev-vdW-DF2": -27.8, "RPBE": -24.8, "spread_in_decades": 9.5}, "at_400_C": {"r²SCAN+rVV10": -12.5, "HSE06+rVV10": -13.2, "rev-vdW-DF2": -9.6, "RPBE": -8.0, "spread_in_decades": 5.2}}, "landing_from_above": {"nearest_neighbours_A": {"Pt": [2.61, 2.65, 2.67]}, "guest_hirshfeld_moment_muB": 0.12, "guest_bader_charge_e": 0.72, "largest_move_of_a_sheet_atom_A": 0.17, "cell_moment_muB": {"r²SCAN+rVV10": 1.0, "HSE06+rVV10": 1.0, "rev-vdW-DF2": 1.0, "RPBE": 1.0}, "highest_filled_and_lowest_empty_level_from_the_upper_vacuum_eV": {"r²SCAN+rVV10": [-5.52, -5.39], "HSE06+rVV10": [-5.73, -5.37]}}, "landing_from_below": {"nearest_neighbours_A": {"Se": [2.54], "Pt": [2.64]}, "guest_hirshfeld_moment_muB": 0.39, "guest_bader_charge_e": 0.74, "sheet_bonds_opened": ["Pt–Se from 2.52 to 3.55 Å"], "largest_move_of_a_sheet_atom_A": 0.89, "cell_moment_muB": {"r²SCAN+rVV10": 1.0, "HSE06+rVV10": 1.0, "rev-vdW-DF2": 1.0, "RPBE": 1.0}, "highest_filled_and_lowest_empty_level_from_the_upper_vacuum_eV": {"r²SCAN+rVV10": [-5.41, -5.0], "HSE06+rVV10": [-5.58, -4.91]}}, "structures": {"about": "Cartesian positions in Å, from r²SCAN+rVV10, of the guest and of 24 of the sheet's atoms about its way.", "cell": [[14.737, 0.0, 0.0], [-7.368, 12.763, 0.0], [0.0, 0.0, 17.0]], "empty": ["Pt -1.81 1.04 -0.08", "Se -1.84 -1.06 -1.37", "Pt -3.67 4.24 0.03", "Se -1.80 3.12 1.31", "Se -3.71 2.14 -1.32", "Pt 0.00 -2.09 -0.08", "Se 1.81 -3.12 1.31", "Se 0.00 -4.29 -1.31", "Pt 1.81 1.04 -0.08", "Se 3.61 0.00 1.31", "Se 1.84 -1.06 -1.37", "Pt 0.00 4.24 -0.02", "Se 1.80 3.13 1.31", "Se 0.00 2.12 -1.37", "Se -1.85 5.31 -1.32", "Pt 3.67 -2.12 -0.02", "Se 3.71 2.14 -1.32", "Se 1.85 5.31 -1.32", "Pt -5.50 1.06 0.03", "Se -3.61 0.00 1.31", "Se -5.52 -1.05 -1.32", "Se -5.51 3.18 1.37", "Pt -3.67 -2.12 -0.02", "Se -1.81 -3.12 1.31"], "landing_from_above": ["Sb -0.02 0.03 1.58", "Pt -1.88 1.07 0.07", "Se -1.82 -1.04 -1.27", "Pt -3.69 4.26 -0.01", "Se -1.88 3.21 1.35", "Se -3.76 2.18 -1.40", "Pt 0.02 -2.14 0.01", "Se 1.86 -3.20 1.33", "Se -0.01 -4.36 -1.40", "Pt 1.88 1.05 0.05", "Se 3.73 -0.01 1.33", "Se 1.84 -1.06 -1.29", "Pt 0.00 4.24 0.04", "Se 1.85 3.19 1.36", "Se 0.00 2.07 -1.23", "Se -1.83 5.30 -1.32", "Pt 3.70 -2.13 -0.01", "Se 3.76 2.19 -1.39", "Se 1.83 5.30 -1.31", "Pt -5.55 1.07 -0.03", "Se -3.75 0.01 1.34", "Se -5.52 -1.06 -1.34", "Se -5.54 3.20 1.30", "Pt -3.69 -2.12 0.01", "Se -1.84 -3.18 1.34"], "landing_from_below": ["Sb -2.28 1.31 -2.67", "Pt -1.64 0.94 -0.14", "Se -1.75 -1.22 -1.40", "Pt -3.73 4.27 -0.11", "Se -1.87 3.05 1.12", "Se -4.35 2.51 -1.81", "Pt 0.07 -2.12 0.02", "Se 1.86 -3.15 1.42", "Se 0.02 -4.33 -1.27", "Pt 1.87 1.00 0.02", "Se 3.66 -0.04 1.42", "Se 1.89 -1.09 -1.25", "Pt -0.01 4.23 -0.04", "Se 1.78 3.13 1.35", "Se 0.19 2.13 -1.40", "Se -1.84 5.32 -1.38", "Pt 3.72 -2.15 0.07", "Se 3.76 2.15 -1.27", "Se 1.86 5.31 -1.29", "Pt -5.56 1.10 -0.11", "Se -3.57 0.09 1.12", "Se -5.53 -1.07 -1.38", "Se -5.53 3.19 1.27", "Pt -3.67 -2.11 -0.04", "Se -1.82 -3.11 1.35"]}, "notes_on_the_results": {"doubts": ["The finer k-mesh moved r²SCAN+rVV10's binding energy from 3.50 to 3.89 eV, so it probably depends on the cell's size too.", "The finer k-mesh moved r²SCAN+rVV10's barrier from 2.96 to 3.40 eV, so it probably depends on the cell's size too."]}, "run_times": ["relaxation with r²SCAN+rVV10 in our DFT code (3 atoms): 9 s on 8 vCPUs (AMD EPYC).", "starting structures, relaxed by the learned potential PET-MAD-S 1.6 (47 atoms): 26 s on 4 vCPUs (AMD EPYC).", "r²SCAN+rVV10 relaxations in our DFT code, with searches for lower electronic states, 21 runs (47 to 48 atoms): 102 to 440 s each on 16 vCPUs (AMD EPYC, Intel Xeon).", "a search for resting places and paths, by the learned potential PET-MAD-S 1.6 (48 atoms): 975 s on 8 vCPUs (AMD EPYC).", "r²SCAN+rVV10 climbing elastic band in our DFT code, with a search for lower electronic states at its top, 4 runs (48 atoms): 758 to 1,572 s each on 16 vCPUs (AMD EPYC, Intel Xeon).", "single points in our DFT code, with searches for lower electronic states, by r²SCAN+rVV10, rev-vdW-DF2, RPBE, 5 runs (1 to 48 atoms): 105 to 1,030 s each on 16 vCPUs (AMD EPYC).", "HSE06+rVV10 single point in our DFT code, started from r²SCAN+rVV10's, with searches for lower electronic states, 5 runs (1 to 48 atoms): 12 to 42 s each on one H200.", "single points in our DFT code, with searches for lower electronic states, by r²SCAN+rVV10 (47 atoms): 199 s on 16 vCPUs (AMD EPYC).", "r²SCAN+rVV10 relaxation of the solid metal in our DFT code (2 atoms): 22 s on 8 vCPUs (AMD EPYC)."]}